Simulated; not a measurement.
{"formula": "La3Pd2Ga3", "space_group": "P-62m", "property": "relaxed structure and formation energy", "method": {"name": "r²SCAN", "program": "dft", "known_error": "On alloys and other crystals with few anions or none in our tests, it missed measured formation enthalpies by 0.05 eV per atom and volumes by 1.5% on average. Its competing phases and elements may have used any of our builds. Put on one zero, their energies agreed within 0.13 meV per atom in nine of ten, but about one magnetic run in fifty ended in another state."}, "notes": ["DFT took every step of the relaxation. No distortion of lower symmetry was looked for, except any that an order of spins or orbitals brings, so the crystal may be unstable against one.", "The hull is built from a list of measured and predicted phases of these elements, in the same method. Most of those were relaxed by a learned potential and then loosely by DFT, which in a few left the potential's cell as it was.", "In our tests the cohesive energies of 22 transition metals missed by 0.4 eV per atom on average, and a compound carries its elements' errors in proportion.", "The states at the Fermi level are averaged over about 0.1 eV.", "The formation energy is relative to double hcp La, fcc Pd (ferromagnetic in r²SCAN, unlike the real metal; the moments lower that metal by about 10 meV per Pd atom) and α-Ga.", "Our list of phases has no other structure of this formula, so none was compared."], "caution": "Some of these results are doubtful; see the notes after them.", "structure": {"cell": {"a": 7.368, "c": 4.068}, "sites": [["La", "3f", 0.397, 0, 0], ["Pd", "2d", "1/3", "2/3", 0.5], ["Ga", "3g", 0.7736, 0, 0.5]], "relaxed_in": "r²SCAN", "before_relaxation": {"source": "a guess, made by putting other elements into a known structure and scaling its cell", "space_group": "P-62m", "cell": {"a": 7.622, "c": 3.822}, "sites": [["La", "3f", 0.4148, 0, 0], ["Pd", "2d", "1/3", "2/3", 0.5], ["Ga", "3g", 0.7683, 0, 0.5]]}}, "values": {"formation_energy_eV_per_atom": -0.722, "energy_above_hull_meV_per_atom": 130, "cohesive_energy_eV_per_atom": 4.29, "band_gap_eV": 0.0, "states_at_fermi_level_per_eV_per_atom": 0.74, "unenhanced_sommerfeld_coefficient_mJ_per_K2_per_mol_of_atoms": 1.75, "density_g_per_cm3": 7.28, "volume_Å3_per_atom": 23.9, "magnetic_order": "none", "dimensions_of_bonding": 3, "is_polar": false, "nearest_neighbours_Å": {"Ga–Ga": 2.89, "Pd–Ga": 2.93, "La–Pd": 3.04}, "neighbours": {"La": "4 Pd at 3.04 Å, 6 Ga (4 at 3.26 and 2 at 3.44 Å) and 4 La at 3.91 Å", "Pd": "3 Ga at 2.93 Å and 6 La at 3.04 Å", "Ga": "2 Ga at 2.89 Å, 2 Pd at 2.93 Å and 6 La (4 at 3.26 and 2 at 3.44 Å)"}, "lowest_mixture_of_other_formulas": [{"formula": "LaGa2", "space_group": "P6/mmm", "share_of_atoms": 0.375, "formation_energy_eV_per_atom": -0.819, "structure_is_from": "the Materials Project"}, {"formula": "LaPdGa", "space_group": "Pnma", "share_of_atoms": 0.375, "formation_energy_eV_per_atom": -0.89, "structure_is_by_analogy": true}, {"formula": "LaPd", "space_group": "Cmcm", "share_of_atoms": 0.25, "formation_energy_eV_per_atom": -0.844, "structure_is_from": "the Materials Project"}], "energy_above_that_mixture_meV_per_atom": 130}, "notes_on_the_results": {"notes": ["Started from a learned potential's guess instead, DFT relaxes the crystal into another form, which isn't clearly lower.", "No lower state came from starting with parallel or opposed spins."]}, "run_times": {"relaxation_and_ground_state": ["The learned potential PET-MAD, first guess at the structure, which DFT may not use (8 atoms): 11 s on 4 vCPUs (AMD EPYC).", "r²SCAN single point, 23 runs: from 12 s (8 atoms, 225 k-points, light settings) to 1.8 min (16 atoms, 5×5×5 k-mesh, spin-polarised, light settings) on 4 vCPUs (Intel Xeon), summing to 11 min.", "r²SCAN single point, 10 runs (spin-polarised, light settings): from 10 s (16 atoms, 5×5×5 k-mesh) to 78 s (16 atoms, 180 k-points) on 16 vCPUs, summing to 5.8 min.", "r²SCAN relaxation, 4 runs (8 atoms): from 15 s (112 k-points, 2 steps) to 38 s (225 k-points, 6 steps) on 4 vCPUs (Intel Xeon), summing to 1.8 min.", "r²SCAN single point with band energies (8 atoms, 270 k-points, bands at 120 k-points): 45 s on 4 vCPUs (Intel Xeon).", "Together these used 2.5 vCPU-hours."]}}